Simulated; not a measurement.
{"property": "migration barrier of a dopant or an impurity", "host": "GaN", "host_structure": "wurtzite", "guest": "Sb", "defect": "interstitial Sb", "charge": -1, "unpaired_electrons": 0, "choice_of_charge": "A rough first look in r²SCAN tried the charges +5, +3, +1 and −1. This one was taken as the lowest of those over part of the gap. It needn't be the stable one at a given Fermi level.", "definition": "The highest point of the lowest path that was found on which the guest can travel without end in at least one direction, counted from the defect's lowest form (a form is a relaxed local minimum), at a fixed charge and spin. As for diffusion in equilibrium, the path needn't pass through that form, though a guest that starts there has to get out of it first. The guest may take a host atom's site while that atom stays beside it (within 3.3 Å for the lowest form, unless the path has a lower one, and about 4.7 Å on the way, or 0.3 Å more in the larger cell). It leaves out the energy to form the defect, and any trapping at others.", "method": "Plane-wave PAW DFT in our DFT code, on the host's r²SCAN lattice, with the supercell fixed and all atoms free. Forms were relaxed from many starts and joined by climbing-image elastic bands, in r²SCAN at 420 eV, in 96 sites with one mean-value k-point. The search then went on from its low forms and hops in 300 sites with one mean-value k-point. In all it took 319 relaxations and 243 bands in r²SCAN. r²SCAN's barrier is from single points on the deciding structures, at 520 eV with 2×2×2 k-points. HSE06's adds to each of those the change from r²SCAN to HSE06 in the 96-site cell, where both relaxed the forms and the bands. HSE06 had no search of its own. The barrier has no spin polarisation. Single points at 420 eV, with the searches' k-points, then tested the lowest form and the highest saddle against r²SCAN's triplet and, if that lay under 2.5 eV above, against a start with opposite spins. Warnings about magnetism can come from those. A charged cell has a uniform background, and no correction, which would nearly cancel in a barrier. There is no zero-point, thermal, spin–orbit or added dispersion term.", "known_errors": "Against measured barriers of interstitials, r²SCAN missed 13 in covalent semiconductors, mostly silicon, by 0.11 eV on average (at worst 0.75 too low); 5 of H, Li and He in TiO₂, SnO₂ and In₂O₃ by 0.42 eV on average (at worst 1.15 too low); and 10 loosely measured ones, most in nitrides, by 0.43 eV on average (at worst 1.15 too low). HSE06 did about as well. None was of a halogen or in HfO₂, ZrO₂ or Al₂O₃, and a measured barrier can include trapping or be along a harder direction. The search can miss a lower form or path. A second one, with other random starts and twice the effort, moved 3 of 97 barriers by over 0.1 eV. VASP, on the same structures, came within 0.02 eV of 18 r²SCAN barriers of closed-shell defects in hosts with a gap, on average, and 0.11 at worst.", "doubts": ["Some of these results are doubtful; see the notes after them."], "migration_barrier_eV": {"r2SCAN": 2.16, "HSE06": 2.31}, "r2SCAN_barrier_is_for_travel": "within the (0 0 1) plane", "directions": {"about": "These are r²SCAN's as relaxed, and those by extent count from form A. Directions and planes are in the conventional cell, and stand for their equivalents, which together may span more dimensions than one path does. All but the lowest had a lighter search, and so are upper bounds.", "r2SCAN_barriers_by_extent_of_travel_eV": {"within the (0 0 1) plane": 2.15, "in all three dimensions": 2.29}, "if_it_never_rests_on_a_host_site": {"r2SCAN_barrier_eV": 0.93, "from_a_form_whose_r2SCAN_energy_is_eV": 1.36, "which_is": "Sb 0.8 Å from a site of Ga, with a displaced Ga atom 2.4 Å from it. Nearest to the guest are 3 N at 2.16 to 2.24 Å and 1 Ga at 2.37 Å."}}, "path": {"about": "Structures and energies here are r²SCAN's as relaxed, before the final single points, and energies count from form A. A letter stands for all of a form's copies by symmetry, and a hop may be taken either way. Up to five of the lowest forms are listed, with those on the path. Other atoms than those named may lie well off their sites.", "forms": {"A": {"r2SCAN_energy_eV": 0.0, "is": "Sb on a site of N, with a displaced N atom 3.3 Å from it. Nearest to the guest are 4 Ga at 2.37 to 2.39 Å."}, "B": {"r2SCAN_energy_eV": 0.03, "is": "Sb on a site of N, with a displaced N atom 3.3 Å from it. Nearest to the guest are 4 Ga at 2.37 to 2.38 Å."}, "C": {"r2SCAN_energy_eV": 0.35, "is": "Sb on a site of N, with a displaced N atom 3.5 Å from it. Nearest to the guest are 4 Ga at 2.36 to 2.39 Å."}, "D": {"r2SCAN_energy_eV": 0.47, "is": "Sb on a site of N, with a displaced N atom 3.3 Å from it. Nearest to the guest are 4 Ga at 2.36 to 2.37 Å."}, "E": {"r2SCAN_energy_eV": 0.64, "is": "Sb 0.4 Å from a site of N, with a displaced N atom 2.0 Å from it. Nearest to the guest are 1 N at 2.05 Å and 2 Ga at 2.35 to 2.36 Å."}, "F": {"r2SCAN_energy_eV": 0.78, "is": "Sb on a site of N, with a displaced N atom 4.4 Å from it. Nearest to the guest are 4 Ga at 2.36 to 2.37 Å and 1 N at 2.91 Å."}, "G": {"r2SCAN_energy_eV": 0.89, "is": "Sb on a site of N, with a displaced N atom 2.0 Å from it. Nearest to the guest are 1 N at 1.98 Å and 3 Ga at 2.38 to 2.40 Å."}, "H": {"r2SCAN_energy_eV": 1.38, "is": "Sb 0.8 Å from a site of N, with a displaced N atom 2.0 Å from it. Nearest to the guest are 1 N at 1.99 Å and 2 Ga at 2.33 to 2.34 Å."}, "I": {"r2SCAN_energy_eV": 1.5, "is": "Sb 0.4 Å from a site of N, with a displaced N atom 2.0 Å from it. Nearest to the guest are 1 N at 1.98 Å and 3 Ga at 2.35 to 2.38 Å."}, "J": {"r2SCAN_energy_eV": 2.06, "is": "Sb between the sites. Nearest to the guest are 2 N at 2.25 to 2.26 Å, 1 Ga at 2.29 Å, 4 Ga at 2.53 to 2.63 Å and 1 N at 2.76 Å."}}, "hops": [{"hop": 1, "between": ["A", "C"], "largest_moves": "N by 1.3 Å", "r2SCAN_energies_along_it_eV": [0.02, 0.38, 0.79, 0.56, 0.37]}, {"hop": 2, "between": ["G", "C"], "largest_moves": "N by 3.0 Å", "r2SCAN_energies_along_it_eV": [0.9, 1.57, 1.6, 1.99, 1.22, 0.83, 0.35]}, {"hop": 3, "between": ["H", "G"], "largest_moves": "Sb by 0.8 Å and N by 0.8 Å", "r2SCAN_energies_along_it_eV": [1.38, 1.56, 1.34, 1.0, 0.9]}, {"hop": 4, "between": ["H", "I"], "largest_moves": "N by 0.8 Å", "r2SCAN_energies_along_it_eV": [1.4, 1.49, 1.62, 1.57, 1.53]}, {"hop": 5, "between": ["E", "I"], "largest_moves": "N by 1.7 Å", "r2SCAN_energies_along_it_eV": [0.62, 0.81, 1.11, 1.37, 1.59, 1.5]}, {"hop": 6, "between": ["J", "E"], "largest_moves": "N by 1.5 Å and Sb by 1.4 Å", "r2SCAN_energies_along_it_eV": [2.06, 2.15, 1.55, 1.57, 1.56, 1.06, 0.62], "is_the_highest": true}, {"hop": 7, "between": ["E", "F"], "largest_moves": "N by 1.8 Å", "r2SCAN_energies_along_it_eV": [0.65, 1.2, 1.43, 1.81, 0.78, 0.78]}], "a_sequence_of_hops_that_repeats": [1, 2, 3, 4, 5, 6, 6, 7, 7, 5, 4, 3, 2, 1], "at_the_highest_saddle": "Nearest to the guest are 1 N at 2.14 Å, 3 Ga at 2.27 to 2.46 Å and 1 N at 2.38 Å."}, "r2SCAN_as_relaxed_by_sites_in_the_supercell_eV": {"96": 2.24, "300": 2.15, "96, for the larger cell's form and saddle": 2.25}, "structures": {"about": "The cells are the host's r²SCAN ones. The atoms are those within 4.5 Å of the guest, in Å from it, as r²SCAN relaxed them. The saddle needn't lie beside the lowest form.", "space_group": "P6_3mc (186)", "conventional_cell_ang": [[3.183, 0.0, 0.0], [-1.591, 2.757, 0.0], [0.0, 0.0, 5.183]], "supercell_ang": [[0.0, 0.0, 15.55], [15.915, 0.0, 0.0], [-7.957, 13.783, 0.0]], "lowest_form": ["Sb 0.00 0.00 0.00", "Ga -0.13 -2.23 0.80", "Ga 1.69 1.37 0.94", "Ga -0.14 0.00 -2.38", "Ga -1.99 1.06 0.79", "N 3.04 -0.55 -0.39", "Ga -0.16 0.01 3.24", "N 1.50 0.96 -2.75", "N 3.19 0.78 0.09", "N -0.15 -1.92 -2.70", "N 1.45 -3.00 0.01", "N -0.15 -1.91 2.73", "N 1.47 1.01 2.83", "N -1.81 0.95 -2.68", "N -1.79 -2.86 0.03", "N -1.80 2.85 0.04", "N 1.45 3.06 0.05", "N -1.81 0.96 2.73", "N -3.43 0.01 0.04", "Ga 1.47 2.73 -1.89", "Ga 3.01 -2.03 0.66", "Ga 1.44 -2.79 -1.95", "Ga 3.01 -0.11 -2.15", "Ga -1.74 2.74 -1.92", "Ga -1.72 -2.77 -1.93", "Ga -0.19 3.75 0.70", "Ga -3.33 0.01 -1.92", "Ga -3.32 -1.83 0.68", "N 3.03 -1.83 2.62", "N -0.14 3.66 -2.55", "Ga 3.08 0.02 3.26"], "highest_saddle": ["Sb 0.00 0.00 0.00", "N 0.86 -1.95 -0.25", "Ga 1.29 1.47 1.16", "N -1.00 2.16 0.05", "Ga -0.97 -2.07 0.81", "Ga 0.83 -0.99 -2.10", "Ga -2.41 0.94 0.75", "Ga -0.76 1.89 -1.89", "N -2.60 -0.99 0.10", "N 0.87 1.03 -2.64", "Ga -2.37 -0.88 -1.84", "Ga 2.45 -1.94 0.70", "N 0.91 1.12 2.97", "N -0.84 -1.85 -2.61", "N -0.81 -1.84 2.74", "N 2.66 2.13 0.09", "Ga 0.79 -0.84 3.28", "N -2.38 0.96 -2.52", "Ga 2.41 1.91 -1.87", "N -2.36 0.97 2.71", "N -0.91 -3.84 0.10", "Ga -0.80 1.94 3.36", "N 2.40 -1.77 2.66", "Ga -0.80 3.85 0.76", "N 2.48 -1.82 -2.60", "N 3.97 -0.85 0.09", "Ga -0.78 -3.63 -1.83", "Ga -2.39 -0.88 3.32", "Ga 4.08 0.99 0.74", "N -4.00 1.88 0.11", "Ga 3.99 -0.86 -1.87"]}, "notes_on_the_results": {"doubts": ["In r²SCAN a form with the displaced host atom further from the guest, or the host further rearranged, lies up to 0.3 eV below the lowest compact form. It isn't the zero here, so the barrier may be too low by that much, or the defect may break up before it travels."]}, "warnings_in_any_run_including_those_set_aside": {"cutoff_below_recommended": "The cutoff of 420 eV is below the recommended 500 eV.", "neb_end_point": "The last end point is at least 0.592 eV higher than another geometry on the same side of the energy maximum, so the barrier from this end point is underestimated.", "barrier_in_doubt": "The path is highest at an end point, so it has no barrier, to the accuracy of force_tolerance.", "lost_moment": "An atom or the cell lost its initial magnetic moment."}, "run_times": ["a first look at one charge, with several r²SCAN relaxations side by side, in our DFT code (97 atoms): 268 s on 16 vCPUs (AMD EPYC).", "a stretch of the search, which is many r²SCAN relaxations and elastic bands, in our DFT code, 17 runs (97 to 301 atoms): 896 to 9,442 s each on 16 vCPUs (AMD EPYC).", "r²SCAN single point, in our DFT code, 2 runs (97 atoms): 21 to 25 s each on 16 vCPUs (AMD EPYC).", "r²SCAN single point, at the higher cutoff and on the finer mesh, in our DFT code, 4 runs (301 atoms): 301 to 530 s each on 16 vCPUs (AMD EPYC).", "relaxations in r²SCAN and then in HSE06, in our DFT code, 2 runs (97 atoms): 110 to 120 s each on 16 vCPUs (AMD EPYC).", "elastic bands in r²SCAN and then in HSE06, with their ends' relaxations, in our DFT code, 2 runs (97 atoms): 504 to 821 s each on 16 vCPUs (AMD EPYC).", "HSE06 single point, in our DFT code (97 atoms): 66 s on 16 vCPUs (AMD EPYC).", "r²SCAN single points that test a closed shell against spin-polarised states, in our DFT code (301 atoms): 925 s on 16 vCPUs (AMD EPYC).", "r²SCAN and HSE06 single points that test a closed shell against spin-polarised states, in our DFT code, 2 runs (97 atoms): 407 to 418 s each on 16 vCPUs (AMD EPYC)."]}